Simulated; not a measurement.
{"formula": "Y2HgI6", "space_group": "P-31m", "property": "refractive index and optical absorption", "method": {"name": "r²SCAN+rVV10 by independent particles, moved to HSE06's gap, without excitons, local fields, phonons or spin–orbit coupling", "program": "dft", "known_error": "In our tests on 54 crystals with direct gaps over 1.2 eV, it missed the refractive index measured below the gap by 3% on average, while Abbe numbers were about a quarter too high, and absorption near the edge was often only half the measured."}, "notes": ["If p, d or f levels of Hg and I form a band edge, spin–orbit coupling mixes them, which can brighten a weak or forbidden transition, though not one that parity forbids.", "The onsets share the error of HSE06's gap. In our tests on 150 semiconductors to which it gave 1 to 4 eV, HSE06 missed the measured gap by 0.3 eV on average, and was up to about 1 eV too narrow in ionic ones.", "Coordinates of k are in the reciprocal axes of the conventional cell.", "The remaining notes are on the crystal's structure and ground state.", "The gap of a halide in r²SCAN+rVV10 is typically 25 to 35% too narrow, by our tests."], "caution": "Some of these results are doubtful; see the notes after them.", "structure": {"cell": {"a": 7.587, "c": 8.603}, "sites": [["Y", "2c", "1/3", "2/3", 0], ["Hg", "1b", 0, 0, 0.5], ["I", "6k", 0.3539, 0, 0.2059]], "relaxed_in": "r²SCAN+rVV10", "starting_structure": "a calculated one from the Alexandria database"}, "values": {"refractive_index_at_long_wavelengths": 2.04, "electronic_permittivity": 4.16, "refractive_index_at_589_nm": 2.16, "refractive_index_at_589_nm_by_polarisation": {"across c": 2.16, "along c": 2.18}, "birefringence_at_long_wavelengths": 0.004, "birefringence_at_589_nm": 0.017, "abbe_number": null, "onset_of_direct_absorption_at_1_per_μm_eV": 2.95, "onset_above_band_gap_eV": 0.43, "onset_of_direct_absorption_at_10_per_μm_eV": 3.07, "direct_absorption_at_589_nm_per_μm": 0, "efficiency_of_an_ideal_solar_cell_0.5_μm_thick_by_direct_absorption_percent": 4.2}, "ground_state": {"method": "r²SCAN+rVV10", "program": "dft", "energy_above_hull_meV_per_atom": 86, "magnetic_order": "none"}, "notes_on_the_results": {"notes": ["Every transition is moved up by 0.40 eV, which makes the least direct gap 2.95 eV, as in HSE06. The band gap in HSE06 is 2.53 eV, and without phonons nothing is absorbed between the two.", "The transition across r²SCAN+rVV10's least direct gap, at a point near k = (0.67, −0.33, 0.17), is weak: its Kane energy 2|p|²/m is 0.77 eV, as a mean over polarisations (1.2 across c and 0.00 along c). That is summed over the 2 transitions within about 0.03 eV of the lowest. The first transition at that point whose mean Kane energy is 1 eV or more lies 0.28 eV higher.", "The polarisations' onsets lie close together: their spread, from where one reaches 1 per μm to where all do, is 0.04 eV.", "Up to 10 eV, the mean ε₂, smoothed by 0.1 eV, has peaks of 2.1 at 3.2 eV, 4.7 at 5.1 eV and 5.2 at 6.3 eV.", "The mean index rises by 0.1260 from 656 to 486 nm, for an Abbe number of 9.2, which doesn't count, since with phonons the crystal would absorb some of that light across its indirect gap.", "Sunlight (AM1.5G) offers 5.9 mA/cm² above the band gap of 2.53 eV, of which a film 500 nm thick on a mirror, with no reflection at its front, absorbs 2.1 by direct transitions. With only the radiative loss of a perfect absorber with that gap, a film's efficiency would be 4.2%. With so indirect a gap a real film also absorbs with a phonon's help, as silicon does, and could be far more efficient.", "The remaining notes are on the crystal's structure and ground state.", "The crystal's strongest bonds, judged by their lengths, formed layers before its relaxation, and now form a three-dimensional network."]}, "run_times": {"this_property": ["HSE06 single point with band energies (9 atoms, 3×3×3 k-mesh, bands at 5 k-points): 30 s on 16 vCPUs (Intel Xeon).", "r²SCAN+rVV10 single point with independent-particle optics (9 atoms, 4×4×4 k-mesh, 152 bands, k·p interpolation between the k-points): 96 s on 4 vCPUs (Intel Xeon).", "r²SCAN+rVV10 single point with independent-particle optics (9 atoms, 4×4×4 k-mesh, 1 k-point for the optics, 37 empty bands): 43 s on 4 vCPUs (Intel Xeon).", "Together these used 17 vCPU-minutes."]}}